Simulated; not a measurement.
{"formula": "La12Rh6Sn", "space_group": "Im-3", "property": "Mössbauer parameters", "of": {"nucleus": "119Sn"}, "method": {"name": "r²SCAN", "program": "dft", "known_error": "In our tests its isomer shifts missed 27 measured ones by 0.12 mm/s on average, and its splittings were typically a quarter off, and too large for tin(II)."}, "notes": ["The parameters are for atoms at rest. Velocities are for the γ ray of 23.87 keV.", "The isomer shift is against CaSnO₃ or SnO₂, from the density at the nucleus by a straight line that is fitted to the measured shifts of 27 sites. How well it ranks similar crystals hasn't been tested.", "The values leave out spin–orbit coupling."], "values": {"sites": {"Sn": {"isomer_shift_mm_per_s": 1.89, "quadrupole_splitting_mm_per_s": 0}}}, "structure": {"cell": {"a": 10.372}, "sites": [["La", "24g", 0, 0.1828, 0.3111], ["Rh", "12e", 0.1394, 0, 0.5], ["Sn", "2a", 0, 0, 0]], "relaxed_in": "r²SCAN", "starting_structure": "a calculated one from the Alexandria database"}, "ground_state": {"method": "r²SCAN", "program": "dft", "energy_above_hull_meV_per_atom": 23, "magnetic_order": "none"}, "notes_on_the_results": {"notes": ["By Löwdin's projections, Sn's valence shell holds 1.49 s and 3.20 p electrons. These counts move charge from anions to cations, so they compare only between sites with like neighbours, and to about 0.03 electron. In a few test crystals an s electron was worth about +3.6 mm/s of shift, and a p electron −0.4."]}, "run_times": {"this_property": ["r²SCAN single point with electric field gradients, 2 runs (19 atoms): 13 s (6×6×6 k-mesh) and 18 s (7×7×7 k-mesh) on 16 vCPUs (Intel Xeon).", "r²SCAN single point (19 atoms, 6×6×6 k-mesh): 20 s on 16 vCPUs (AMD EPYC).", "Together these used 14 vCPU-minutes."]}}